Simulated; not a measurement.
{"material": "amorphous SiO₂/largely crystalline HfO₂ with an oxide layer of 50% Al and 50% Lu", "family": "dipole layers between amorphous silica and largely crystalline hafnia", "design": {"dopant": "Al", "codopant": "Lu", "share": 50}, "added_cations_1e14_per_cm2": {"Al": 3.63, "Lu": 3.63}, "method": "Learned potentials made this structure. NEP89 quenched the two films, and PET-MAD relaxed them, and then, with every mass set to 25 u, melted the middle of the stack at 5000 K, held it at 3200 K for 4.5 ps, cooled it to 1400 K in 9 ps and then to 100 K, and relaxed it. r²SCAN at 500 eV (PAW, Γ point, dipole correction) then relaxed it for up to 12 steps, towards 0.12 eV/Å. Atoms tagged 0 stayed where the potentials put them, and those tagged 2 moved as one body. The undoped stacks' and crystalline oxides' values were calculated beforehand in the DFT code, with the same PAW files. A threshold shift is the vacuum step of a blank, which is the same stack with a layer of HfO₂, less this stack's.", "check_against_measurements": "This method missed its check: for six elements, differences between mean shifts were 0.32 V off, where 0.25 was allowed and predicting no change gives 0.44. That supports a large change's direction, and not its size. The other quantities are unchecked. Measured with Al alone, in other stacks: +40 mV for each 10¹⁴/cm² (Suarez-Segovia et al., IEEE Electron Device Letters), and +0.12 V for 0.56 nm of its oxide (Zheng et al., IEEE Transactions on Electron Devices, 2022). No measured shift was compared for Lu.", "limits": "There is no silicon channel, gate metal or fixed charge, and the layer was put at the interface by hand. The potentials have no explicit long-range electrostatics. PET-MAD's energies favour large dipoles more than r²SCAN's do, so it probably exaggerates differences between layers. The slab's free faces can set its gap. The melt's height is fixed by an assumed volume for each oxide, which the added thickness mostly repeats.", "note": "This is one small glass. Its step scatters from glass to glass by 0.6 to 1.2 V, depending on the layer, so only the mean of many is a prediction. A state's shares are as the DFT code divides it among the atoms, and another division would give other shares.", "zero_of_the_shifts": "The blank only adds HfO₂ to HfO₂, which should shift nothing, yet its vacuum step lies 0.26 ± 0.05 V from that of the stack with no layer, for an unknown cause. So the zero of these shifts is unsure by about that much, and those from the blank were mostly more negative than the measured ones. This layer's mean shift is negative from the blank and positive from the stack with no layer, so the calculation doesn't show which way it moves a threshold.", "threshold_shift_of_all_cells_V": {"mean": -0.135, "standard_error": 0.084, "cells": 128, "mean_from_the_stack_with_no_layer": 0.13}, "r2SCAN": {"vacuum_step_hafnia_less_silica_eV": -1.361, "slab_gap_eV": 4.093, "highest_filled_state_shares": {"Si": 0.01, "O": 0.88, "Hf": 0.01, "Lu": 0.08, "Al": 0.02}, "lowest_empty_state_shares": {"Si": 0.0, "O": 0.4, "Hf": 0.6, "Lu": 0.0, "Al": 0.0}, "threshold_shift_V": -0.044, "largest_force_left_eV_per_angstrom": 1.974, "dopants": {"Al": {"effective_coordination_number": 4.12, "oxygen_bond_angstrom": 1.803, "share_of_its_oxygens_on_Si": 0.31, "share_of_its_oxygens_on_Hf": 0.56}, "Lu": {"effective_coordination_number": 3.89, "oxygen_bond_angstrom": 2.123, "share_of_its_oxygens_on_Si": 0.54, "share_of_its_oxygens_on_Hf": 0.23}}, "Si_O_Si_bridges": 43, "oxygens_on_one_Si": 10, "O_O_bonds": 0}, "structure_from_the_learned_potentials": {"cell_angstrom": [10.5, 10.5, 29.0], "elements": "Si O Si O O Si Si O Si O O O O Si O Si O O O O Si O Si O O Si Si Si O O O O Si O O Si O O O Si O O O Si O Si O O O O O O O Si Si O O O O O O O Si Si Si O Si O O Si O O O Hf O O O Hf Hf O Hf O O O O O O O O O O Hf O O O Hf O O O Hf O O O O O Hf O O O Hf O Hf O Hf Hf O Hf O O O O O Hf Hf O Hf Hf O O O Hf O Hf Hf O O Hf O O O Hf O Hf Hf O O O O O O O O Lu O Lu Al O Lu Al O Lu Al O Al", "tags": "00001100011011111111101000011110101011010100110101001100111000000000110012211121221212212221111111212211222122122122121112221111221221122122211111111111111111111111", "positions_angstrom": [[4.75, 7.036, 8.763], [2.42, 5.132, 6.017], [0.911, 1.338, 6.282], [9.968, 1.146, 5.513], [8.228, 9.364, 10.974], [7.445, 5.78, 9.47], [4.015, 5.354, 6.394], [6.361, 6.863, 8.973], [9.177, 10.267, 5.946], [2.338, 8.51, 9.358], [6.21, 10.189, 12.365], [8.077, 5.046, 8.115], [4.288, 8.014, 19.439], [3.488, 0.931, 10.775], [8.608, 6.73, 10.112], [8.523, 6.926, 13.616], [2.838, 4.895, 10.411], [6.87, 4.016, 13.37], [4.41, 0.913, 9.441], [0.944, 6.163, 9.173], [1.512, 4.667, 9.504], [4.184, 5.686, 8.003], [3.129, 8.297, 10.738], [8.884, 2.545, 8.228], [4.571, 6.675, 5.606], [6.017, 2.934, 6.37], [1.333, 4.062, 6.61], [7.343, 0.199, 11.386], [1.45, 6.048, 17.982], [4.517, 5.658, 12.429], [3.312, 9.786, 11.345], [9.097, 10.41, 7.586], [0.58, 2.097, 10.77], [2.568, 8.235, 5.626], [2.014, 1.467, 10.399], [8.727, 3.839, 7.254], [6.798, 4.911, 10.65], [6.939, 0.93, 9.95], [7.56, 3.459, 6.165], [8.025, 4.055, 14.444], [10.188, 4.301, 6.617], [8.191, 1.366, 12.165], [1.618, 2.688, 5.776], [0.97, 7.788, 8.978], [10.471, 8.446, 10.087], [9.107, 8.036, 10.876], [4.386, 8.223, 7.702], [0.251, 2.089, 12.357], [6.209, 0.022, 7.621], [9.969, 1.106, 10.061], [0.701, 8.116, 7.444], [10.209, 9.089, 5.425], [0.498, 3.666, 10.303], [3.026, 5.554, 11.874], [6.171, 10.5, 5.991], [0.667, 1.459, 7.881], [9.042, 5.41, 14.18], [4.003, 1.581, 12.114], [4.41, 7.464, 10.277], [5.818, 1.536, 5.53], [7.659, 10.104, 5.416], [1.819, 3.884, 8.132], [4.148, 8.184, 6.08], [5.887, 1.155, 8.731], [1.2, 8.951, 6.14], [4.926, 4.071, 5.977], [9.696, 1.158, 8.472], [5.078, 9.391, 5.49], [7.14, 6.725, 12.885], [9.419, 1.57, 13.172], [1.77, 10.483, 6.151], [5.759, 2.565, 7.94], [3.962, 6.009, 17.984], [4.351, 2.498, 23.16], [0.351, 9.502, 21.572], [1.492, 4.243, 19.797], [9.476, 2.624, 17.855], [5.58, 9.582, 19.482], [7.017, 7.748, 22.057], [8.425, 0.571, 16.203], [4.354, 5.996, 23.159], [3.208, 0.748, 23.582], [1.967, 2.332, 18.058], [5.65, 7.746, 23.53], [6.635, 5.84, 17.847], [0.353, 6.0, 21.571], [5.602, 9.5, 21.573], [3.29, 8.001, 16.369], [0.398, 4.248, 23.526], [8.127, 2.498, 21.768], [8.13, 5.998, 21.766], [2.805, 4.296, 17.886], [9.454, 7.764, 19.776], [6.763, 7.658, 19.892], [1.529, 0.74, 19.981], [5.319, 5.927, 19.469], [4.305, 0.727, 18.98], [9.58, 9.036, 17.626], [8.458, 4.248, 23.579], [0.123, 5.952, 19.48], [5.599, 2.499, 21.573], [3.21, 7.749, 23.581], [8.69, 7.987, 14.832], [3.783, 0.31, 15.342], [0.348, 2.497, 21.569], [9.603, 2.497, 23.156], [3.207, 4.249, 23.584], [9.782, 0.15, 13.827], [5.649, 4.247, 23.529], [9.606, 9.497, 23.16], [1.023, 9.42, 15.292], [9.602, 5.997, 23.157], [0.401, 0.749, 23.529], [8.18, 4.177, 18.249], [1.766, 4.248, 22.056], [2.88, 9.499, 21.769], [9.555, 9.623, 15.577], [5.602, 5.998, 21.572], [4.182, 4.192, 19.77], [1.474, 7.759, 19.924], [9.496, 4.22, 19.786], [8.46, 0.75, 23.584], [4.353, 9.498, 23.158], [7.016, 0.748, 22.058], [4.766, 3.589, 17.418], [0.229, 9.446, 19.414], [8.104, 7.665, 18.322], [9.585, 0.64, 19.45], [2.877, 2.499, 21.771], [2.88, 5.997, 21.77], [5.388, 2.622, 19.344], [5.65, 0.75, 23.531], [1.766, 0.747, 22.054], [2.727, 7.628, 18.216], [6.726, 0.774, 19.937], [8.128, 9.498, 21.776], [1.768, 7.748, 22.055], [6.958, 9.46, 18.029], [8.459, 7.745, 23.583], [0.4, 7.749, 23.528], [7.016, 4.248, 22.055], [6.764, 4.273, 19.869], [8.097, 0.853, 18.091], [0.284, 2.526, 19.417], [1.084, 6.689, 14.524], [2.381, 7.204, 11.738], [9.589, 7.559, 12.429], [3.15, 8.635, 13.871], [5.211, 5.676, 15.258], [1.914, 9.653, 18.073], [7.508, 4.138, 16.006], [2.319, 4.591, 15.937], [3.398, 6.4, 14.869], [2.123, 4.845, 12.975], [1.092, 8.31, 13.384], [2.791, 9.44, 15.496], [9.182, 2.864, 14.225], [4.443, 10.471, 13.38], [2.596, 0.739, 18.544], [9.195, 5.968, 17.925], [0.773, 4.669, 14.508], [5.829, 4.76, 16.513], [6.937, 2.477, 18.059], [6.263, 5.287, 12.303]]}, "structure_after_r2SCAN": {"cell_angstrom": [10.5, 10.5, 29.0], "elements": "Si O Si O O Si Si O Si O O O O Si O Si O O O O Si O Si O O Si Si Si O O O O Si O O Si O O O Si O O O Si O Si O O O O O O O Si Si O O O O O O O Si Si Si O Si O O Si O O O Hf O O O Hf Hf O Hf O O O O O O O O O O Hf O O O Hf O O O Hf O O O O O Hf O O O Hf O Hf O Hf Hf O Hf O O O O O Hf Hf O Hf Hf O O O Hf O Hf Hf O O Hf O O O Hf O Hf Hf O O O O O O O O Lu O Lu Al O Lu Al O Lu Al O Al", "tags": "00001100011011111111101000011110101011010100110101001100111000000000110012211121221212212221111111212211222122122122121112221111221221122122211111111111111111111111", "positions_angstrom": [[4.75, 7.036, 8.763], [2.42, 5.132, 6.017], [0.911, 1.338, 6.282], [9.968, 1.146, 5.513], [8.136, 9.295, 11.084], [7.461, 5.794, 9.462], [4.015, 5.354, 6.394], [6.361, 6.863, 8.973], [9.177, 10.267, 5.946], [2.39, 8.4, 9.305], [6.101, 10.437, 12.45], [8.077, 5.046, 8.115], [4.812, 7.879, 19.131], [3.469, 0.946, 10.806], [8.632, 6.744, 10.094], [8.628, 6.855, 13.552], [2.88, 4.984, 10.304], [7.054, 3.905, 13.228], [4.465, 0.925, 9.519], [0.89, 6.168, 9.17], [1.51, 4.696, 9.481], [4.184, 5.686, 8.003], [3.188, 8.323, 10.691], [8.884, 2.545, 8.228], [4.571, 6.675, 5.606], [6.017, 2.934, 6.37], [1.333, 4.062, 6.61], [7.318, 0.203, 11.423], [1.939, 5.948, 17.678], [4.567, 5.617, 12.4], [3.128, 9.832, 11.23], [9.097, 10.41, 7.586], [0.633, 2.147, 10.69], [2.568, 8.235, 5.626], [2.11, 1.658, 10.294], [8.727, 3.839, 7.254], [6.815, 4.899, 10.616], [6.966, 0.882, 9.944], [7.56, 3.459, 6.165], [8.258, 3.951, 14.246], [10.188, 4.301, 6.617], [8.288, 1.301, 12.152], [1.618, 2.688, 5.776], [0.97, 7.788, 8.978], [10.486, 8.487, 10.094], [9.117, 8.041, 10.887], [4.386, 8.223, 7.702], [0.394, 2.052, 12.276], [6.209, 0.022, 7.621], [10.032, 1.098, 10.045], [0.701, 8.116, 7.444], [10.209, 9.089, 5.425], [0.466, 3.73, 10.281], [3.078, 5.558, 11.795], [6.171, 10.5, 5.991], [0.667, 1.459, 7.881], [9.246, 5.332, 13.97], [3.914, 1.562, 12.205], [4.503, 7.533, 10.282], [5.818, 1.536, 5.53], [7.659, 10.104, 5.416], [1.819, 3.884, 8.132], [4.148, 8.184, 6.08], [5.887, 1.155, 8.731], [1.2, 8.951, 6.14], [4.926, 4.071, 5.977], [9.696, 1.158, 8.472], [5.078, 9.391, 5.49], [7.261, 6.648, 12.798], [9.589, 1.462, 13.058], [1.77, 10.483, 6.151], [5.759, 2.565, 7.94], [4.496, 5.909, 17.583], [4.89, 2.409, 22.796], [0.89, 9.413, 21.208], [2.01, 4.153, 19.474], [9.939, 2.457, 17.518], [6.01, 9.528, 19.124], [7.556, 7.659, 21.693], [8.51, 0.574, 15.874], [4.893, 5.908, 22.795], [3.747, 0.66, 23.218], [2.404, 2.336, 17.638], [6.189, 7.658, 23.165], [7.098, 5.823, 17.541], [0.892, 5.911, 21.207], [6.14, 9.412, 21.209], [3.608, 7.89, 16.043], [0.937, 4.159, 23.162], [8.666, 2.409, 21.404], [8.668, 5.91, 21.402], [3.264, 4.211, 17.634], [9.99, 7.686, 19.336], [7.304, 7.562, 19.559], [2.128, 0.643, 19.462], [5.822, 5.878, 19.156], [4.822, 0.676, 18.649], [9.854, 9.254, 17.404], [8.996, 4.16, 23.215], [0.568, 5.863, 19.137], [6.138, 2.411, 21.209], [3.748, 7.66, 23.217], [8.709, 7.813, 14.86], [3.606, 0.395, 16.002], [0.887, 2.408, 21.205], [10.142, 2.408, 22.792], [3.746, 4.16, 23.22], [10.058, -0.022, 13.547], [6.188, 4.158, 23.165], [10.144, 9.408, 22.796], [1.028, 9.321, 15.279], [10.141, 5.908, 22.793], [0.94, 0.66, 23.164], [8.666, 4.051, 17.942], [2.305, 4.16, 21.692], [3.418, 9.41, 21.405], [9.56, 9.565, 15.339], [6.14, 5.909, 21.208], [4.676, 4.144, 19.434], [1.993, 7.696, 19.595], [10.014, 4.104, 19.407], [8.998, 0.661, 23.22], [4.892, 9.41, 22.794], [7.555, 0.66, 21.694], [5.203, 3.475, 17.084], [0.753, 9.428, 19.088], [8.539, 7.579, 17.942], [10.086, 0.601, 19.249], [3.415, 2.41, 21.407], [3.419, 5.908, 21.405], [5.855, 2.528, 19.018], [6.188, 0.661, 23.167], [2.305, 0.659, 21.69], [3.234, 7.491, 17.948], [7.276, 0.614, 19.591], [8.667, 9.41, 21.412], [2.307, 7.66, 21.691], [7.284, 9.312, 17.63], [8.998, 7.657, 23.219], [0.939, 7.661, 23.164], [7.554, 4.16, 21.691], [7.262, 4.222, 19.531], [8.586, 0.732, 17.845], [0.839, 2.382, 19.054], [1.43, 6.754, 14.366], [2.533, 7.243, 11.776], [9.674, 7.571, 12.422], [3.219, 9.226, 13.861], [5.684, 5.705, 14.969], [2.349, 9.477, 17.683], [7.821, 4.068, 15.809], [2.775, 4.57, 15.638], [3.756, 6.216, 14.65], [2.13, 4.76, 12.784], [1.264, 8.485, 13.29], [2.738, 9.354, 15.655], [9.373, 2.747, 14.106], [4.478, 10.795, 13.668], [3.236, 0.698, 17.661], [9.656, 5.861, 17.556], [0.988, 4.787, 14.478], [6.177, 4.788, 16.292], [7.415, 2.374, 17.814], [6.335, 5.229, 12.288]]}, "run_times": ["melt and quench of 2 cells with the learned potential PET-MAD, 64 runs (164 atoms): 1,995 to 9,779 s each on 4 vCPUs (AMD EPYC, Intel Xeon).", "r²SCAN relaxation, 128 runs (164 atoms): 112 to 1,323 s each on 16 vCPUs (AMD EPYC, Intel Xeon).", "HSE06 single point, 4 runs (164 atoms): 465 to 847 s each on 16 vCPUs (AMD EPYC, Intel Xeon)."]}